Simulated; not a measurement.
{"formula": "C2H6Se2", "space_group": "Fdd2", "property": "spin–orbit splittings at the band edges", "method": {"name": "r²SCAN with spin–orbit coupling", "program": "dft", "known_error": "In our tests on 11 semiconductors with no atom heavier than tellurium, r²SCAN's split-off energies were typically 5% under the measured ones (in Carrier and Wei, arXiv:cond-mat/0403409), while its gaps are usually too narrow, and its spin splittings have had only one test against measurement (Sakano et al., arXiv:1205.3005)."}, "notes": ["The bands, and so the gap, were made self-consistent with spin–orbit coupling, with no atom moved.", "Coordinates of k are in the reciprocal axes of the conventional cell.", "The remaining notes are on the crystal's structure and ground state.", "In a crystal of molecules, the gap in r²SCAN+rVV10 was typically 35 to 45% narrower than by G₀W₀ in our tests."], "values": {"r²SCAN_gap_without_the_coupling_eV": 2.31, "r²SCAN_gap_with_the_coupling_eV": 2.31, "valence_top_at": "near k = (0.21, 0.54, 0.51)", "conduction_bottom_at": "near k = (0.21, 0.54, 0.51)", "valence_spin_splitting_meV": 1, "valence_spin_splitting_coefficient_α_eV_Å": 0.07, "conduction_spin_splitting_meV": 2, "conduction_spin_splitting_coefficient_α_eV_Å": "under 0.05"}, "structure": {"cell": {"a": 17.396, "b": 21.96, "c": 5.122}, "sites": [["C", "16b", 0.0428, 0.0952, 0], ["C", "16b", 0.0691, 0.2375, 0.5074], ["H", "16b", 0.0091, 0.3836, 0.4232], ["H", "16b", 0.0133, 0.2192, 0.562], ["H", "16b", 0.0348, 0.0461, 1.0158], ["H", "16b", 0.0586, 0.1135, 0.1899], ["H", "16b", 0.0683, 0.2871, 0.5165], ["H", "16b", 0.0859, 0.2227, 0.3129], ["Se", "16b", 0.1034, 0.4613, 0.0108], ["Se", "16b", 0.1274, 0.1062, 0.7516]], "relaxed_in": "r²SCAN+rVV10", "starting_structure": "a calculated one from the Materials Project"}, "ground_state": {"method": "r²SCAN+rVV10", "program": "dft", "energy_above_hull_meV_per_atom": 94, "magnetic_order": "none"}, "notes_on_the_results": {"notes": ["Without the coupling, neither edge is a threefold level that lies clear of the other bands, so no split-off energy is given.", "Spins at the valence edge: the band's two branches lie 1.4 meV apart. The edge lies 0.107 Å⁻¹ from the zone-boundary point k = (0.5, 0.5, 0.5), where time reversal makes them meet, and under 1 meV higher than the band there. Near that point they part by 2αk, with a linear coefficient α of 0.07 eV Å along [0 1 −1] and next to nothing across it. The edge was found in a direction in which α is under 0.05 eV Å. The spins keep mostly to one axis, roughly along [3 −2 −1]. Their component along it makes up 96% of their squared length, with each direction of k weighted by its splitting squared. The points that are equivalent to it, or nearly, have other axes, and over them all the share is 54%. Rashba's pattern makes up 33% of the spins' squared length, with the same weights.", "Spins at the conduction edge: the band's two branches lie 1.8 meV apart. The edge lies 0.120 Å⁻¹ from the zone-boundary point k = (0.5, 0.5, 0.5), where time reversal makes them meet, and under 1 meV lower than the band there. Near that point they have no splitting that is linear in k, or one with a coefficient under 0.05 eV Å. The fit gives about 0.031, which is too small to be resolved here."]}, "run_times": {"this_property": ["r²SCAN single point (40 atoms, 24 k-points): 45 s on 4 vCPUs (Intel Xeon).", "r²SCAN single point (40 atoms, 160 k-points): 13 s on 16 vCPUs (AMD EPYC).", "r²SCAN single point with band energies, 2 runs (40 atoms, 24 k-points): 8 s (bands at 26 k-points) and 34 s (bands at 57 k-points) on 16 vCPUs.", "r²SCAN+SOC single point with band energies (40 atoms, 24 k-points, with a search for the band edges over many further k-points): 64 s on 16 vCPUs (AMD EPYC).", "Together these used 35 vCPU-minutes."]}}